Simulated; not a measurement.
{"material": "amorphous SiO₂/largely crystalline HfO₂ with an oxide layer of 75% Pb and 25% Ta", "family": "dipole layers between amorphous silica and largely crystalline hafnia", "design": {"dopant": "Pb", "codopant": "Ta", "share": 25}, "added_cations_1e14_per_cm2": {"Pb": 5.44, "Ta": 1.81}, "method": "Learned potentials made this structure. NEP89 quenched the two films, and PET-MAD relaxed them, and then, with every mass set to 25 u, melted the middle of the stack at 5000 K, held it at 3200 K for 4.5 ps, cooled it to 1400 K in 9 ps and then to 100 K, and relaxed it. r²SCAN at 500 eV (PAW, Γ point, dipole correction) then relaxed it for up to 12 steps, towards 0.12 eV/Å. Atoms tagged 0 stayed where the potentials put them, and those tagged 2 moved as one body. The undoped stacks' and crystalline oxides' values were calculated beforehand in the DFT code, with the same PAW files. A threshold shift is the vacuum step of a blank, which is the same stack with a layer of HfO₂, less this stack's.", "check_against_measurements": "This method missed its check: for six elements, differences between mean shifts were 0.32 V off, where 0.25 was allowed and predicting no change gives 0.44. That supports a large change's direction, and not its size. The other quantities are unchecked. No measured shift was compared for Pb.", "limits": "There is no silicon channel, gate metal or fixed charge, and the layer was put at the interface by hand. The potentials have no explicit long-range electrostatics. PET-MAD's energies favour large dipoles more than r²SCAN's do, so it probably exaggerates differences between layers. The slab's free faces can set its gap. The melt's height is fixed by an assumed volume for each oxide, which the added thickness mostly repeats.", "note": "This is one small glass. Its step scatters from glass to glass by 0.6 to 1.2 V, depending on the layer, so only the mean of many is a prediction. A state's shares are as the DFT code divides it among the atoms, and another division would give other shares.", "zero_of_the_shifts": "The blank only adds HfO₂ to HfO₂, which should shift nothing, yet its vacuum step lies 0.26 ± 0.05 V from that of the stack with no layer, for an unknown cause. So the zero of these shifts is unsure by about that much, and those from the blank were mostly more negative than the measured ones.", "threshold_shift_of_all_cells_V": {"mean": -0.718, "standard_error": 0.073, "cells": 128, "mean_from_the_stack_with_no_layer": -0.453}, "r2SCAN": {"vacuum_step_hafnia_less_silica_eV": -1.237, "slab_gap_eV": 3.771, "highest_filled_state_shares": {"O": 0.84, "Si": 0.0, "Hf": 0.03, "Ta": 0.01, "Pb": 0.11}, "lowest_empty_state_shares": {"O": 0.36, "Si": 0.01, "Hf": 0.04, "Ta": 0.02, "Pb": 0.57}, "threshold_shift_V": 0.221, "largest_force_left_eV_per_angstrom": 0.109, "dopants": {"Pb": {"effective_coordination_number": 3.16, "oxygen_bond_angstrom": 2.295, "share_of_its_oxygens_on_Si": 0.19, "share_of_its_oxygens_on_Hf": 0.75}, "Ta": {"effective_coordination_number": 5.35, "oxygen_bond_angstrom": 1.97, "share_of_its_oxygens_on_Si": 0.0, "share_of_its_oxygens_on_Hf": 0.92}}, "Si_O_Si_bridges": 46, "oxygens_on_one_Si": 4, "O_O_bonds": 0}, "structure_from_the_learned_potentials": {"cell_angstrom": [10.5, 10.5, 30.0], "elements": "O Si O O O Si Si Si Si O O Si O O O O Si O O O O O O Si O Si O O O O O Si O O O O Si O O Si O O Si O Si Si O O O Si Si Si Si O Si Si O Si O O O Si Si O O O O O O O O O O Hf O O O Hf Hf Hf O O O Hf O O O O Hf Hf Hf Hf O Hf Hf O O O O O Hf Hf O O O Hf Hf Hf O O O O O O O Hf O O O O O O O Hf O O Hf Hf Hf O O Hf O O O O Hf O O O O O O Hf O Ta O Pb O O Ta O O Pb O O O Pb Pb Pb O Pb O", "tags": "1001110111111100000110001101011101111010101110000101000111010000011100012222111221212111111121221122212122212222111211122112121221112211221122121111111111111111111", "positions_angstrom": [[3.232, 8.879, 11.768], [4.524, 10.298, 6.004], [1.972, 4.996, 6.55], [3.01, 10.468, 9.723], [1.867, 5.204, 10.762], [2.544, 1.66, 11.779], [3.104, 3.962, 7.12], [9.577, 7.183, 12.257], [4.816, 8.52, 11.467], [1.049, 8.637, 10.249], [8.434, 6.178, 12.913], [0.189, 2.888, 12.792], [1.7, 2.362, 13.019], [7.582, 2.568, 10.186], [4.598, 0.019, 7.642], [3.506, 0.895, 5.341], [0.924, 6.164, 7.016], [7.426, 4.479, 6.397], [9.435, 8.549, 8.714], [0.669, 6.885, 12.658], [5.842, 8.916, 12.591], [1.912, 10.171, 6.946], [0.801, 6.593, 8.585], [9.848, 1.529, 6.348], [9.268, 8.656, 12.751], [7.271, 5.129, 12.49], [3.828, 8.836, 5.78], [7.979, 1.158, 12.423], [4.62, 3.964, 6.453], [0.441, 4.48, 12.866], [4.318, 4.387, 11.088], [10.499, 7.639, 9.53], [3.237, 8.404, 8.299], [3.98, 1.335, 12.376], [7.594, 3.68, 13.093], [3.035, 5.662, 13.012], [2.148, 9.638, 10.83], [7.57, 10.186, 7.598], [1.394, 1.603, 17.393], [2.565, 8.672, 6.824], [9.969, 2.406, 11.391], [9.697, 3.078, 6.755], [8.101, 2.272, 13.664], [4.703, 6.917, 11.238], [4.452, 5.619, 12.134], [2.15, 1.126, 6.224], [9.974, 0.565, 7.662], [9.91, 5.659, 6.632], [6.497, 2.114, 6.984], [3.001, 4.177, 10.149], [7.138, 0.727, 6.414], [8.618, 1.573, 10.938], [8.919, 4.444, 7.103], [8.658, 4.427, 8.722], [4.135, 9.626, 8.927], [7.358, 4.078, 9.623], [5.235, 9.132, 9.985], [1.531, 5.553, 12.318], [6.092, 4.233, 8.6], [1.51, 0.372, 11.631], [2.488, 2.455, 7.12], [8.942, 10.105, 8.48], [6.124, 3.7, 7.056], [1.508, 7.546, 6.342], [8.492, 1.073, 5.569], [7.196, 5.071, 10.876], [8.82, 0.287, 9.98], [9.61, 6.888, 10.654], [3.309, 4.565, 8.586], [6.03, 0.002, 5.468], [0.724, 1.404, 5.491], [2.506, 2.657, 10.468], [3.602, 2.698, 22.841], [5.352, 3.815, 23.122], [0.105, 5.225, 22.64], [5.345, 5.186, 24.591], [1.778, 6.749, 20.746], [7.095, 0.052, 20.531], [7.152, 5.483, 20.506], [7.105, 1.232, 24.232], [7.102, 10.475, 22.65], [6.817, 9.188, 19.052], [1.851, 10.436, 24.604], [5.38, 2.806, 19.394], [7.099, 7.949, 22.833], [5.264, 9.221, 20.969], [1.841, 9.592, 20.794], [9.14, 2.197, 17.409], [1.842, 8.123, 19.006], [3.752, 0.134, 20.553], [0.1, 5.574, 20.447], [1.881, 3.006, 18.818], [3.59, 5.226, 22.641], [7.03, 1.316, 16.896], [8.855, 3.814, 23.125], [8.848, 5.189, 24.592], [7.062, 1.462, 18.957], [5.435, 1.27, 20.82], [8.857, 10.436, 24.602], [5.352, 10.437, 24.605], [5.349, 9.067, 23.132], [3.519, 5.527, 20.562], [3.599, 10.474, 22.648], [3.797, 9.515, 18.856], [0.104, 2.699, 22.843], [3.595, 6.477, 24.226], [1.852, 3.816, 23.129], [8.891, 2.789, 19.432], [0.104, 10.476, 22.644], [0.098, 7.95, 22.836], [5.356, 2.379, 24.652], [1.844, 7.629, 24.656], [8.963, 4.112, 21.041], [5.318, 4.082, 21.03], [5.351, 6.615, 20.758], [3.603, 1.23, 24.232], [0.47, 6.745, 18.576], [3.558, 6.966, 19.028], [2.085, 4.254, 17.131], [1.855, 2.379, 24.659], [5.35, 7.626, 24.654], [10.438, 4.193, 18.864], [0.4, 1.838, 19.774], [7.097, 6.479, 24.221], [3.396, 1.772, 19.442], [7.095, 5.225, 22.636], [3.996, 9.416, 16.805], [8.85, 9.067, 23.128], [0.104, 1.228, 24.232], [7.196, 3.957, 19.216], [5.154, 7.914, 17.185], [10.424, 0.076, 20.578], [7.106, 2.7, 22.838], [8.845, 7.629, 24.653], [0.124, 10.468, 15.497], [1.879, 4.12, 20.806], [1.848, 9.067, 23.129], [3.598, 7.95, 22.842], [5.447, 0.244, 16.474], [8.854, 6.574, 20.334], [1.849, 5.187, 24.602], [8.853, 2.38, 24.659], [8.846, 9.325, 20.97], [0.098, 6.481, 24.226], [3.281, 10.061, 14.992], [10.295, 0.59, 17.168], [5.772, 5.456, 13.079], [7.52, 9.42, 13.861], [5.547, 2.868, 17.323], [7.27, 1.763, 14.908], [5.388, 7.853, 19.181], [0.162, 9.742, 18.651], [8.728, 1.3, 20.787], [1.426, 8.886, 14.672], [8.413, 10.309, 17.061], [3.844, 4.254, 18.97], [6.702, 6.557, 18.727], [4.015, 1.591, 14.577], [0.185, 5.197, 16.852], [4.314, 4.825, 16.844], [2.146, 8.466, 17.001], [8.605, 8.023, 18.234], [9.688, 2.464, 13.994]]}, "structure_after_r2SCAN": {"cell_angstrom": [10.5, 10.5, 30.0], "elements": "O Si O O O Si Si Si Si O O Si O O O O Si O O O O O O Si O Si O O O O O Si O O O O Si O O Si O O Si O Si Si O O O Si Si Si Si O Si Si O Si O O O Si Si O O O O O O O O O O Hf O O O Hf Hf Hf O O O Hf O O O O Hf Hf Hf Hf O Hf Hf O O O O O Hf Hf O O O Hf Hf Hf O O O O O O O Hf O O O O O O O Hf O O Hf Hf Hf O O Hf O O O O Hf O O O O O O Hf O Ta O Pb O O Ta O O Pb O O O Pb Pb Pb O Pb O", "tags": "1001110111111100000110001101011101111010101110000101000111010000011100012222111221212111111121221122212122212222111211122112121221112211221122121111111111111111111", "positions_angstrom": [[3.225, 8.891, 11.758], [4.524, 10.298, 6.004], [1.972, 4.996, 6.55], [2.998, 10.464, 9.705], [1.855, 5.211, 10.742], [2.527, 1.659, 11.745], [3.104, 3.962, 7.12], [9.554, 7.204, 12.228], [4.807, 8.53, 11.463], [1.046, 8.627, 10.253], [8.394, 6.225, 12.889], [0.176, 2.894, 12.763], [1.689, 2.373, 12.985], [7.567, 2.57, 10.169], [4.598, 0.019, 7.642], [3.506, 0.895, 5.341], [0.924, 6.164, 7.016], [7.426, 4.479, 6.397], [9.435, 8.549, 8.714], [0.642, 6.892, 12.634], [5.833, 8.91, 12.593], [1.912, 10.171, 6.946], [0.801, 6.593, 8.585], [9.848, 1.529, 6.348], [9.257, 8.686, 12.702], [7.252, 5.154, 12.471], [3.828, 8.836, 5.78], [7.964, 1.179, 12.395], [4.62, 3.964, 6.453], [0.424, 4.486, 12.837], [4.302, 4.394, 11.086], [10.497, 7.639, 9.528], [3.237, 8.404, 8.299], [3.954, 1.313, 12.345], [7.615, 3.72, 13.08], [3.008, 5.675, 12.994], [2.139, 9.643, 10.821], [7.57, 10.186, 7.598], [1.322, 1.623, 17.328], [2.565, 8.672, 6.824], [9.962, 2.417, 11.358], [9.697, 3.078, 6.755], [8.092, 2.294, 13.63], [4.687, 6.928, 11.231], [4.431, 5.632, 12.124], [2.15, 1.126, 6.224], [9.974, 0.565, 7.662], [9.91, 5.659, 6.632], [6.497, 2.114, 6.984], [2.991, 4.18, 10.144], [7.138, 0.727, 6.414], [8.61, 1.583, 10.916], [8.919, 4.444, 7.103], [8.658, 4.427, 8.722], [4.135, 9.626, 8.927], [7.355, 4.081, 9.616], [5.234, 9.138, 9.983], [1.51, 5.564, 12.294], [6.092, 4.233, 8.6], [1.485, 0.38, 11.6], [2.488, 2.455, 7.12], [8.942, 10.105, 8.48], [6.124, 3.7, 7.056], [1.508, 7.546, 6.342], [8.492, 1.073, 5.569], [7.189, 5.083, 10.86], [8.813, 0.289, 9.973], [9.601, 6.877, 10.634], [3.309, 4.565, 8.586], [6.03, 0.002, 5.468], [0.724, 1.404, 5.491], [2.492, 2.661, 10.439], [3.516, 2.75, 22.762], [5.267, 3.866, 23.043], [0.02, 5.276, 22.562], [5.26, 5.237, 24.512], [1.697, 6.786, 20.697], [7.018, 0.089, 20.448], [7.076, 5.516, 20.427], [7.019, 1.283, 24.153], [7.017, 10.527, 22.571], [6.748, 9.215, 18.979], [1.766, 10.487, 24.525], [5.292, 2.836, 19.329], [7.014, 8.0, 22.754], [5.177, 9.262, 20.888], [1.761, 9.629, 20.72], [9.062, 2.234, 17.327], [1.772, 8.154, 18.966], [3.669, 0.178, 20.478], [0.02, 5.61, 20.374], [1.796, 3.038, 18.729], [3.505, 5.277, 22.562], [6.948, 1.331, 16.827], [8.77, 3.865, 23.046], [8.763, 5.24, 24.513], [6.977, 1.493, 18.883], [5.351, 1.304, 20.742], [8.772, 10.488, 24.523], [5.267, 10.488, 24.526], [5.264, 9.118, 23.053], [3.442, 5.562, 20.489], [3.514, 10.526, 22.569], [3.744, 9.57, 18.774], [0.019, 2.75, 22.764], [3.51, 6.528, 24.147], [1.767, 3.868, 23.05], [8.809, 2.828, 19.349], [0.018, 10.528, 22.565], [0.013, 8.002, 22.757], [5.27, 2.43, 24.573], [1.759, 7.68, 24.577], [8.878, 4.155, 20.954], [5.233, 4.124, 20.947], [5.272, 6.664, 20.712], [3.518, 1.281, 24.153], [0.405, 6.775, 18.525], [3.484, 7.006, 18.982], [2.006, 4.278, 17.057], [1.77, 2.43, 24.58], [5.265, 7.678, 24.575], [10.36, 4.229, 18.78], [0.312, 1.88, 19.697], [7.012, 6.531, 24.142], [3.301, 1.818, 19.391], [7.01, 5.276, 22.558], [3.945, 9.407, 16.732], [8.765, 9.118, 23.049], [0.019, 1.279, 24.153], [7.107, 3.992, 19.135], [5.077, 7.904, 17.126], [10.339, 0.121, 20.501], [7.021, 2.751, 22.759], [8.76, 7.68, 24.574], [0.078, 10.462, 15.444], [1.795, 4.161, 20.721], [1.763, 9.118, 23.05], [3.512, 8.001, 22.763], [5.39, 0.235, 16.371], [8.775, 6.616, 20.253], [1.764, 5.238, 24.524], [8.768, 2.431, 24.58], [8.766, 9.374, 20.888], [0.013, 6.532, 24.147], [3.186, 10.003, 14.92], [10.217, 0.623, 17.094], [5.752, 5.46, 13.064], [7.521, 9.447, 13.828], [5.441, 2.865, 17.252], [7.233, 1.786, 14.852], [5.308, 7.884, 19.138], [0.073, 9.787, 18.572], [8.646, 1.339, 20.7], [1.337, 8.808, 14.704], [8.337, 10.336, 16.981], [3.771, 4.302, 18.889], [6.621, 6.589, 18.675], [3.89, 1.556, 14.55], [0.118, 5.263, 16.776], [4.252, 4.825, 16.739], [2.087, 8.467, 16.971], [8.528, 8.046, 18.147], [9.682, 2.452, 13.964]]}, "run_times": ["melt and quench of 2 cells with the learned potential PET-MAD, 64 runs (163 atoms): 2,686 to 6,185 s each on 4 vCPUs (AMD EPYC).", "r²SCAN relaxation, 128 runs (163 atoms): 104 to 767 s each on 16 vCPUs (AMD EPYC, Intel Xeon).", "HSE06 single point, 4 runs (163 atoms): 394 to 766 s each on 16 vCPUs (AMD EPYC, Intel Xeon)."]}